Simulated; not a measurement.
{"formula": "ZnGa2O4", "space_group": "Fd-3m", "property": "cell", "units": {"volume": "Å³ per atom", "a": "Å"}, "notes": ["A calculated cell leaves out zero-point and thermal expansion, unless its method names them.", "The starting structure is a calculated one from the Materials Project, with 14 atoms in the primitive cell.", "A method without structure_from relaxed the crystal itself. Its time sums all of its runs on this crystal, with any search of magnetic orders. A method with structure_from starts from that ground state, whose runs its time leaves out, and so does one with relaxed_again_from, which then relaxes the crystal by its own method. Runs on elements and free atoms, which many crystals share, are mostly left out too. Machines differ, so like runs' times can differ severalfold. K-points are counted before symmetry."], "calculated": {"the local density approximation": [{"method": "LDA", "program": "our DFT code", "values": {"volume": 10.02, "a": 8.247}, "vCPU_hours": 0.021, "longest_run": "Our DFT code, LDA relaxation (14 atoms, 4×4×4 k-mesh, 5 steps): 6 s on 4 vCPUs (AMD EPYC)"}], "GGAs": [{"method": "AM05", "program": "VASP 6.6.1", "values": {"volume": 10.41, "a": 8.354}}, {"method": "BLYP", "program": "our DFT code", "values": {"volume": 11.09, "a": 8.532}, "vCPU_hours": 0.028, "longest_run": "Our DFT code, BLYP relaxation (14 atoms, 4×4×4 k-mesh, 8 steps): 9 s on 4 vCPUs (AMD EPYC)"}, {"method": "PBE", "program": "VASP 6.6.1", "values": {"volume": 10.79, "a": 8.455}}, {"method": "PBE", "program": "our DFT code", "values": {"volume": 10.77, "a": 8.448}, "vCPU_hours": 0.021, "longest_run": "Our DFT code, PBE relaxation (14 atoms, 4×4×4 k-mesh, 5 steps): 6 s on 4 vCPUs (Intel Xeon)"}, {"method": "PBEsol", "program": "our DFT code", "values": {"volume": 10.36, "a": 8.339}, "vCPU_hours": 0.022, "longest_run": "Our DFT code, PBEsol single point with band energies (14 atoms, 4×4×4 k-mesh, bands at 33 k-points): 5 s on 4 vCPUs (Intel Xeon)"}, {"method": "PBEsol", "program": "VASP 6.6.1", "values": {"volume": 10.4, "a": 8.35}}, {"method": "revPBE", "program": "our DFT code", "values": {"volume": 10.99, "a": 8.506}, "vCPU_hours": 0.028, "longest_run": "Our DFT code, revPBE relaxation (14 atoms, 4×4×4 k-mesh, 7 steps): 8 s on 4 vCPUs (AMD EPYC)"}, {"method": "RPBE", "program": "our DFT code", "values": {"volume": 11.08, "a": 8.528}, "vCPU_hours": 0.019, "longest_run": "Our DFT code, RPBE relaxation (14 atoms, 4×4×4 k-mesh, 5 steps): 5 s on 4 vCPUs (AMD EPYC)"}, {"method": "PBEsol, at 300 K with vibrations, on the crystal relaxed again in that", "program": "Our DFT code; the learned potential PET-OMAD; the learned potential PET-MAD; the learned potential PET-OMat", "relaxed_again_from": "r²SCAN", "calculation": "quasi-harmonic phonons", "notes": ["Learned potentials only chose its wavevectors and screened its stability."], "values": {"volume": 10.47}, "details": {"volume": "and 10.36 without them"}, "vCPU_hours": 0.56, "longest_run": "Our DFT code, PBEsol single point (28 atoms, 60 k-points): 43 s on 4 vCPUs (Intel Xeon)"}], "GGAs with dispersion forces": [{"method": "BEEF-vdW", "program": "VASP 6.6.1", "values": {"volume": 10.91, "a": 8.485}}, {"method": "optB86b-vdW", "program": "VASP 6.6.1", "values": {"volume": 10.56, "a": 8.395}}, {"method": "optB88-vdW", "program": "VASP 6.6.1", "values": {"volume": 10.66, "a": 8.421}}, {"method": "PBE+D3", "program": "our DFT code", "values": {"volume": 10.57, "a": 8.395}, "vCPU_hours": 0.034, "longest_run": "Our DFT code, PBE+D3 single point with band energies (14 atoms, 4×4×4 k-mesh, bands at 33 k-points): 13 s on 4 vCPUs (Intel Xeon)"}, {"method": "rev-vdW-DF2", "program": "VASP 6.6.1", "values": {"volume": 10.6, "a": 8.404}}, {"method": "revPBE+D3", "program": "our DFT code", "values": {"volume": 10.58, "a": 8.399}, "vCPU_hours": 0.024, "longest_run": "Our DFT code, revPBE+D3 relaxation (14 atoms, 4×4×4 k-mesh, 5 steps): 6 s on 4 vCPUs (AMD EPYC)"}, {"method": "rVV10", "program": "VASP 6.6.1", "values": {"volume": 10.92, "a": 8.489}}, {"method": "vdW-DF-cx", "program": "VASP 6.6.1", "values": {"volume": 10.46, "a": 8.366}}, {"method": "vdW-DF2", "program": "VASP 6.6.1", "values": {"volume": 11.38, "a": 8.607}}, {"method": "vdW-DF3-opt2", "program": "VASP 6.6.1", "values": {"volume": 10.55, "a": 8.392}}], "meta-GGAs": [{"method": "LAK", "program": "VASP 6.6.1", "values": {"volume": 10.64, "a": 8.415}}, {"method": "MS2", "program": "VASP 6.6.1", "values": {"volume": 10.35, "a": 8.339}}, {"method": "revTPSS", "program": "VASP 6.6.1", "values": {"volume": 10.55, "a": 8.391}}, {"method": "r²SCAN", "program": "our DFT code", "values": {"volume": 10.31, "a": 8.328}, "vCPU_hours": 0.036, "longest_run": "Our DFT code, r²SCAN single point (14 atoms, 4×4×4 k-mesh, spin-polarised): 11 s on 4 vCPUs (Intel Xeon)"}, {"method": "r²SCAN", "program": "VASP 6.6.1", "values": {"volume": 10.37, "a": 8.343}}, {"method": "r²SCAN", "program": "ABINIT 10.8.3", "values": {"volume": 10.35, "a": 8.337}}, {"method": "r²SCAN+D3", "program": "our DFT code", "values": {"volume": 10.23, "a": 8.305}, "vCPU_hours": 0.031, "longest_run": "Our DFT code, r²SCAN+D3 single point (14 atoms, 4×4×4 k-mesh, spin-polarised): 7 s on 4 vCPUs (AMD EPYC)"}, {"method": "r²SCAN+D4", "program": "our DFT code", "values": {"volume": 10.23, "a": 8.304}, "vCPU_hours": 0.039, "longest_run": "Our DFT code, r²SCAN+D4 relaxation (14 atoms, 4×4×4 k-mesh, 4 steps): 11 s on 4 vCPUs (Intel Xeon)"}, {"method": "r²SCAN+rVV10", "program": "our DFT code", "values": {"volume": 10.24, "a": 8.307}, "vCPU_hours": 0.064, "longest_run": "Our DFT code, r²SCAN+rVV10 relaxation (14 atoms, 4×4×4 k-mesh, 4 steps): 20 s on 4 vCPUs (Intel Xeon)"}, {"method": "SCAN", "program": "VASP 6.6.1", "values": {"volume": 10.3, "a": 8.325}}, {"method": "r²SCAN, at 300 K with vibrations", "program": "Our DFT code; the learned potential PET-OMAD; the learned potential PET-MAD; the learned potential PET-OMat", "structure_from": "r²SCAN", "calculation": "quasi-harmonic phonons", "notes": ["Learned potentials only chose its wavevectors and screened its stability."], "values": {"volume": 10.43}, "details": {"volume": "and 10.31 without them"}, "vCPU_hours": 1.4, "longest_run": "Our DFT code, r²SCAN single point (28 atoms, 60 k-points): 62 s on 16 vCPUs (Intel Xeon)"}], "hybrid functionals": [{"method": "B3LYP", "program": "our DFT code", "values": {"volume": 10.62, "a": 8.41}, "vCPU_hours": 0.63, "longest_run": "Our DFT code, B3LYP relaxation (14 atoms, 3×3×3 k-mesh, 5 steps): 2.0 min on 16 vCPUs (AMD EPYC)"}, {"method": "HSE06", "program": "our DFT code", "values": {"volume": 10.34, "a": 8.336}, "vCPU_hours": 0.65, "longest_run": "Our DFT code, HSE06 single point with band energies (14 atoms, 4×4×4 k-mesh, bands at 1 k-point): 77 s on 16 vCPUs (Intel Xeon)"}, {"method": "HSE06", "program": "VASP 6.6.1", "values": {"volume": 10.38, "a": 8.345}}, {"method": "HSE06+D3", "program": "our DFT code", "values": {"volume": 10.14, "a": 8.281}, "vCPU_hours": 0.26, "longest_run": "Our DFT code, HSE06+D3 relaxation (14 atoms, 3×3×3 k-mesh, 4 steps): 27 s on 16 vCPUs (Intel Xeon)"}, {"method": "HSEsol", "program": "our DFT code", "values": {"volume": 10.08, "a": 8.263}, "vCPU_hours": 0.29, "longest_run": "Our DFT code, HSEsol single point with band energies (14 atoms, 4×4×4 k-mesh, bands at 1 k-point): 33 s on 16 vCPUs (Intel Xeon)"}, {"method": "PBE0", "program": "our DFT code", "values": {"volume": 10.33, "a": 8.334}, "vCPU_hours": 0.7, "longest_run": "Our DFT code, PBE0 relaxation (14 atoms, 3×3×3 k-mesh, 4 steps): 2.0 min on 16 vCPUs (Intel Xeon)"}, {"method": "r²SCAN0", "program": "our DFT code", "values": {"volume": 10.1, "a": 8.27}, "vCPU_hours": 0.43, "longest_run": "Our DFT code, r²SCAN0 relaxation (14 atoms, 3×3×3 k-mesh, 4 steps): 69 s on 16 vCPUs (Intel Xeon)"}, {"method": "r²SCANh", "program": "our DFT code", "values": {"volume": 10.22, "a": 8.304}, "vCPU_hours": 0.4, "longest_run": "Our DFT code, r²SCANh relaxation (14 atoms, 3×3×3 k-mesh, 4 steps): 48 s on 16 vCPUs (Intel Xeon)"}], "quantum Monte Carlo and coupled clusters": [{"method": "AFQMC", "program": "Our DFT code; VASP 6.6.1", "structure_from": "r²SCAN", "calculation": "AFQMC on the volume", "qualified_as": {"volume": "in a supercell of 14 atoms, carried to the infinite crystal by the RPA"}, "uncertainty_of_the_calculation": {"volume": 0.11}, "notes": ["Our DFT code calculated the energy by auxiliary-field quantum Monte Carlo (AFQMC) at 9.33, 10.31 and 11.40 Å³ per atom, in a supercell of 14 atoms at one k-point, with a basis made from PBEsol's orbitals. VASP carried it to the infinite crystal by the random-phase approximation (RPA) on Hartree–Fock orbitals. At each volume, r²SCAN relaxed the atoms."], "values": {"volume": 10.45}}]}, "without_a_value": [{"methods": ["r²SCAN-L in VASP"], "why": "Our set-up doesn't run it."}, {"methods": ["OFR2 in VASP"], "why": "Our set-up doesn't run it."}]}